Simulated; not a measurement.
{"material": "NiSb₂ on 3C-SiC(001)", "family": "contacts to silicon carbide", "design": {"semiconductor": "3C-SiC", "face": "(001)", "contact": "NiSb2"}, "name": "NiSb₂ on 3C-SiC(001)", "semiconductor": "3C-SiC", "semiconductor_face": "(001)", "contact": "NiSb2", "contact_structure": "relaxed from COD 9012553", "contact_space_group": "Pnnm", "spin": "none, so any magnetic order is left out", "terminating_element": null, "segregated_element": null, "method": "Periodic cells of alternating semiconductor and contact, each with two interfaces and its own orientation of the contact, which takes the strain. The learned potential PET-MAD chose each cell's endings and arrangement. Our DFT code then relaxed all but the semiconductor's middle in r²SCAN (PAW, 480 eV). A barrier joins r²SCAN's Fermi level to the bulk's HSE06 band edges through the electrostatic potential in that middle, with spin–orbit coupling in the valence edge. It and the interface energy are means of the cell's two interfaces. The interface energy is against the bulk semiconductor and the strained contact, whose strain energy is the learned potential's, at the chemical potentials given, which are in the middle of any range that is left free, and against the pure element for any added atoms. That with no reservoir has each cell at the potentials that favour it least, of those that the two crystals allow. A relaxation has settled once its forces are under 0.12 eV/Å and the next step promises under 0.03 eV, or once they are under 0.35 eV/Å and two steps have gained under 0.03 eV.", "check_against_measurements": {"summary": "This method failed its comparison with measurements on such contacts. Against 8 published barriers of cleanly laid or reacted contacts on bare 6H-SiC, it was 0.39 eV off (root mean square), and 0.18 eV too high on average. Seven more, on oxygen-covered 3C-SiC, were 0.71 eV too low. Over all 15, the difference between two contacts was 0.51 eV off, which is worse than the 0.41 eV of predicting none, and had the right sign in only 12 of 23 pairs that differ by 0.2 eV or more. Most compounds, and interface energies, are unchecked. The calculated gaps are 0.11 to 0.14 eV under the measured ones in Hara's thesis (Kyoto University). So these values are this method's, and aren't known to be a real contact's.", "properties": {}}, "notes": ["every interface is clean and at 0 K; the search lets the outer 3 to 4 Å of each crystal mix, which for a reactive metal can take up most or all of the contact, as that may be only 11 Å thick", "the search is short and can miss the lowest arrangement, and the barriers have no image lowering or band bending", "the k-mesh is shifted to leave out the zone's centre, so states at a band's very edge aren't sampled; a negative barrier means that the Fermi level lies in the band, and its size is rough", "VASP supplied the band edges' small steps from the k-mesh to the true extrema, and the spin–orbit shift"], "electron_barrier_eV": 0.35, "hole_barrier_eV": 1.87, "hse06_band_gap_eV": 2.22, "interface_energy_J_per_m2": 1.7, "interface_energy_with_no_reservoir_J_per_m2": 2.18, "values_are": "means over the cells", "cells_without_a_result": 0, "barrier_standard_error_eV": 0.16, "barrier_standard_error_is": "from the 0.27 eV by which such a contact's cells usually scatter", "chemical_potentials_against_the_elements_eV": {"Si": -0.36, "C": -0.36, "Ni": -0.29, "Sb": -0.15}, "cells": [{"contact_face": "(101)", "contact_strains_percent": [-2.4, -5.0], "area_angstrom2": 37.9, "formula": "C40Ni11Sb18Si44", "electron_barrier_eV": 0.45, "hole_barrier_eV": 1.77, "interface_energy_J_per_m2": 1.55, "rough_electron_barriers_at_the_semiconductors_upper_and_lower_faces_from_the_field_in_its_middle_eV": [0.33, 0.57], "k_mesh": [4, 4, 1], "largest_force_eV_per_angstrom": 0.057, "relaxation_settled": true, "thickest_mixed_layer_angstrom": 0.0, "contact_atoms": 29, "contact_atoms_over_3.6_angstrom_from_the_semiconductors": 20, "structure_from_the_learned_potential": {"lattice_angstrom": [[6.157, 0.0, 0.0], [0.0, 6.157, 0.0], [3.004, -2.039, 38.749]], "species": ["Sb", "Sb", "Sb", "Sb", "Ni", "Ni", "Sb", "Sb", "Si", "Si", "Si", "Si", "C", "C", "C", "C", "Si", "Si", "Si", "Si", "C", "C", "C", "C", "Si", "Si", "Si", "Si", "C", "C", "C", "C", "Si", "Si", "Si", "Si", "C", "C", "C", "C", "Si", "Si", "Si", "Si", "C", "C", "C", "C", "Si", "Si", "Si", "Si", "C", "C", "C", "C", "Si", "Si", "Si", "Si", "C", "C", "C", "C", "Si", "Si", "Si", "Si", "C", "C", "C", "C", "Si", "Si", "Si", "Si", "C", "C", "C", "C", "Si", "Si", "Si", "Si", "C", "C", "C", "C", "Si", "Si", "Si", "Si", "Ni", "Ni", "Sb", "Ni", "Sb", "Sb", "Sb", "Ni", "Ni", "Sb", "Sb", "Sb", "Sb", "Ni", "Ni", "Sb", "Sb", "Sb", "Sb", "Ni", "Ni"], "cartesian_positions_angstrom": [[0.682, 1.914, -15.358], [5.477, 4.996, -15.362], [3.686, 2.78, -13.697], [2.474, 5.858, -13.702], [1.522, 1.845, -12.787], [4.639, 4.925, -12.786], [0.729, 4.118, -12.374], [5.431, 1.04, -12.37], [1.907, 1.565, -10.42], [4.248, 4.643, -10.42], [4.274, 1.537, -10.198], [1.881, 4.616, -10.2], [1.538, 0.043, -9.29], [4.618, 3.122, -9.29], [1.568, 3.05, -9.246], [4.587, 6.128, -9.244], [0.007, 3.083, -8.214], [6.15, 0.005, -8.213], [3.067, 6.161, -8.132], [3.089, 3.083, -8.133], [6.146, 1.544, -7.11], [0.008, 4.622, -7.11], [3.083, 1.544, -7.06], [3.072, 4.621, -7.06], [1.526, 1.542, -5.993], [4.629, 4.621, -5.993], [1.529, 4.619, -5.987], [4.626, 1.54, -5.986], [1.535, 0.002, -4.903], [1.534, 3.079, -4.902], [4.622, 0.0, -4.902], [4.622, 3.082, -4.903], [3.079, 3.079, -3.81], [3.079, 0.0, -3.81], [6.157, 3.079, -3.81], [6.157, 0.0, -3.81], [3.079, 4.618, -2.721], [3.079, 1.539, -2.721], [6.157, 4.618, -2.721], [6.157, 1.539, -2.721], [4.618, 1.539, -1.633], [4.618, 4.618, -1.633], [1.539, 1.539, -1.633], [1.539, 4.618, -1.633], [4.618, 3.079, -0.544], [4.618, 0.0, -0.544], [1.539, 3.079, -0.544], [1.539, 0.0, -0.544], [0.0, 0.0, 0.544], [0.0, 3.079, 0.544], [3.079, 0.0, 0.544], [3.079, 3.079, 0.544], [0.0, 1.539, 1.633], [0.0, 4.618, 1.633], [3.079, 1.539, 1.633], [3.079, 4.618, 1.633], [1.539, 4.618, 2.721], [1.539, 1.539, 2.721], [4.618, 4.618, 2.721], [4.618, 1.539, 2.721], [1.539, 0.0, 3.81], [1.539, 3.079, 3.81], [4.618, 0.0, 3.81], [4.618, 3.079, 3.81], [3.079, 3.075, 4.897], [3.079, -0.002, 4.896], [6.158, 3.075, 4.897], [6.157, -0.0, 4.897], [6.156, 4.616, 5.985], [3.078, 4.615, 5.987], [3.08, 1.536, 5.992], [0.002, 1.537, 5.995], [4.618, 4.612, 7.069], [1.538, 4.614, 7.069], [4.618, 1.539, 7.079], [1.544, 1.531, 7.082], [1.543, 3.081, 8.166], [4.616, 6.148, 8.164], [4.618, 3.082, 8.177], [1.54, 6.141, 8.178], [0.012, 3.079, 9.252], [6.143, 6.13, 9.254], [3.091, 6.14, 9.26], [3.071, 3.1, 9.263], [3.059, 1.539, 10.31], [6.147, 1.522, 10.332], [0.006, 4.597, 10.36], [3.102, 4.625, 10.406], [4.594, 1.742, 11.341], [1.53, 1.359, 11.396], [1.526, 4.852, 11.449], [4.664, 4.386, 11.524], [1.595, 0.076, 13.163], [4.471, 2.842, 13.193], [1.83, 3.056, 13.485], [5.823, 4.835, 13.54], [4.019, 0.352, 13.65], [0.716, 0.172, 15.486], [5.298, 3.262, 15.511], [4.599, 5.563, 16.191], [1.383, 2.442, 16.259], [2.387, 4.641, 16.989], [3.599, 1.568, 17.037], [5.429, 5.503, 18.635], [0.587, 2.424, 18.682], [1.487, 4.654, 19.415], [4.528, 1.568, 19.427], [2.313, 0.743, 20.208], [3.71, 3.83, 20.191], [5.39, 1.552, 21.851], [0.622, 4.635, 21.842], [1.452, 0.722, 22.638], [4.56, 3.802, 22.628]]}, "structure_relaxed_in_r2scan": {"lattice_angstrom": [[6.157, 0.0, 0.0], [0.0, 6.157, 0.0], [3.033, -1.952, 38.703]], "species": ["Sb", "Sb", "Sb", "Sb", "Ni", "Ni", "Sb", "Sb", "Si", "Si", "Si", "Si", "C", "C", "C", "C", "Si", "Si", "Si", "Si", "C", "C", "C", "C", "Si", "Si", "Si", "Si", "C", "C", "C", "C", "Si", "Si", "Si", "Si", "C", "C", "C", "C", "Si", "Si", "Si", "Si", "C", "C", "C", "C", "Si", "Si", "Si", "Si", "C", "C", "C", "C", "Si", "Si", "Si", "Si", "C", "C", "C", "C", "Si", "Si", "Si", "Si", "C", "C", "C", "C", "Si", "Si", "Si", "Si", "C", "C", "C", "C", "Si", "Si", "Si", "Si", "C", "C", "C", "C", "Si", "Si", "Si", "Si", "Ni", "Ni", "Sb", "Ni", "Sb", "Sb", "Sb", "Ni", "Ni", "Sb", "Sb", "Sb", "Sb", "Ni", "Ni", "Sb", "Sb", "Sb", "Sb", "Ni", "Ni"], "cartesian_positions_angstrom": [[0.68, 1.88, -15.375], [5.473, 4.961, -15.386], [3.697, 2.744, -13.697], [2.463, 5.827, -13.709], [1.526, 1.839, -12.826], [4.635, 4.919, -12.831], [0.717, 4.112, -12.379], [5.446, 1.032, -12.368], [1.91, 1.569, -10.433], [4.247, 4.649, -10.433], [4.287, 1.538, -10.205], [1.87, 4.617, -10.209], [1.54, 0.047, -9.294], [4.617, 3.127, -9.294], [1.567, 3.047, -9.253], [4.59, 6.125, -9.251], [0.006, 3.082, -8.221], [6.152, 0.003, -8.221], [3.069, 6.159, -8.139], [3.088, 3.082, -8.139], [6.148, 1.542, -7.112], [0.01, 4.62, -7.11], [3.087, 1.541, -7.061], [3.07, 4.62, -7.06], [1.527, 1.542, -5.998], [4.63, 4.621, -5.998], [1.528, 4.618, -5.989], [4.63, 1.539, -5.99], [1.535, 0.003, -4.902], [1.534, 3.078, -4.9], [4.624, -0.0, -4.9], [4.623, 3.081, -4.902], [3.079, 3.079, -3.81], [3.079, 0.0, -3.81], [6.157, 3.079, -3.81], [6.157, 0.0, -3.81], [3.079, 4.618, -2.721], [3.079, 1.539, -2.721], [6.157, 4.618, -2.721], [6.157, 1.539, -2.721], [4.618, 1.539, -1.633], [4.618, 4.618, -1.633], [1.539, 1.539, -1.633], [1.539, 4.618, -1.633], [4.618, 3.079, -0.544], [4.618, 0.0, -0.544], [1.539, 3.079, -0.544], [1.539, 0.0, -0.544], [0.0, 0.0, 0.544], [0.0, 3.079, 0.544], [3.079, 0.0, 0.544], [3.079, 3.079, 0.544], [0.0, 1.539, 1.633], [0.0, 4.618, 1.633], [3.079, 1.539, 1.633], [3.079, 4.618, 1.633], [1.539, 4.618, 2.721], [1.539, 1.539, 2.721], [4.618, 4.618, 2.721], [4.618, 1.539, 2.721], [1.539, 0.0, 3.81], [1.539, 3.079, 3.81], [4.618, 0.0, 3.81], [4.618, 3.079, 3.81], [3.077, 3.077, 4.902], [3.078, -0.002, 4.901], [6.157, 3.077, 4.902], [6.156, -0.001, 4.902], [6.153, 4.616, 5.996], [3.076, 4.615, 5.996], [3.076, 1.536, 5.995], [-0.001, 1.537, 5.998], [4.614, 4.613, 7.088], [1.535, 4.616, 7.086], [4.614, 1.539, 7.086], [1.539, 1.531, 7.09], [1.538, 3.076, 8.176], [4.612, 6.157, 8.177], [4.613, 3.073, 8.187], [1.535, 6.147, 8.19], [0.007, 3.072, 9.266], [6.138, 6.144, 9.272], [3.086, 6.152, 9.28], [3.064, 3.086, 9.279], [3.044, 1.536, 10.359], [6.157, 1.527, 10.373], [-0.016, 4.598, 10.355], [3.104, 4.619, 10.39], [4.597, 1.725, 11.37], [1.519, 1.403, 11.519], [1.524, 4.802, 11.394], [4.65, 4.435, 11.551], [1.639, -0.105, 13.139], [4.444, 2.844, 13.189], [1.872, 3.253, 13.498], [5.792, 4.829, 13.594], [3.996, 0.345, 13.63], [0.72, 0.203, 15.441], [5.33, 3.248, 15.501], [4.637, 5.568, 16.189], [1.409, 2.465, 16.235], [2.402, 4.674, 16.944], [3.61, 1.568, 17.007], [5.468, 5.508, 18.593], [0.615, 2.425, 18.654], [1.517, 4.656, 19.367], [4.55, 1.573, 19.381], [2.348, 0.752, 20.161], [3.729, 3.85, 20.13], [5.433, 1.572, 21.81], [0.63, 4.653, 21.802], [1.476, 0.755, 22.594], [4.585, 3.838, 22.576]]}}, {"contact_face": "(010)", "contact_strains_percent": [0.3, -6.0], "area_angstrom2": 56.9, "formula": "C54Ni21Sb30Si60", "electron_barrier_eV": 0.29, "hole_barrier_eV": 1.93, "interface_energy_J_per_m2": 1.77, "rough_electron_barriers_at_the_semiconductors_upper_and_lower_faces_from_the_field_in_its_middle_eV": [0.17, 0.41], "k_mesh": [4, 4, 1], "largest_force_eV_per_angstrom": 0.079, "relaxation_settled": true, "thickest_mixed_layer_angstrom": 0.0, "contact_atoms": 51, "contact_atoms_over_3.6_angstrom_from_the_semiconductors": 36, "structure_from_the_learned_potential": {"lattice_angstrom": [[6.157, 0.0, 0.0], [0.0, 9.236, 0.0], [0.06, -3.26, 38.815]], "species": ["Ni", "Ni", "Ni", "Sb", "Sb", "Sb", "Sb", "Sb", "Sb", "Ni", "Ni", "Ni", "Ni", "Si", "Si", "Si", "Si", "Si", "Si", "C", "C", "C", "C", "C", "C", "Si", "Si", "Si", "Si", "Si", "Si", "C", "C", "C", "C", "C", "C", "Si", "Si", "Si", "Si", "Si", "Si", "C", "C", "C", "C", "C", "C", "Si", "Si", "Si", "Si", "Si", "Si", "C", "C", "C", "C", "C", "C", "Si", "Si", "Si", "Si", "Si", "Si", "C", "C", "C", "C", "C", "C", "Si", "Si", "Si", "Si", "Si", "Si", "C", "C", "C", "C", "C", "C", "Si", "Si", "Si", "Si", "Si", "Si", "C", "C", "C", "C", "C", "C", "Si", "Si", "Si", "Si", "Si", "Si", "C", "C", "C", "C", "C", "C", "Si", "Si", "Si", "Si", "Si", "Si", "C", "C", "C", "C", "C", "C", "Si", "Si", "Si", "Si", "Si", "Si", "Ni", "Ni", "Ni", "Ni", "Ni", "Sb", "Sb", "Sb", "Sb", "Sb", "Sb", "Ni", "Ni", "Ni", "Sb", "Sb", "Sb", "Sb", "Sb", "Sb", "Ni", "Ni", "Ni", "Sb", "Sb", "Sb", "Sb", "Sb", "Sb", "Ni", "Ni", "Ni", "Sb", "Sb", "Sb", "Sb", "Sb", "Sb"], "cartesian_positions_angstrom": [[5.672, 8.071, -15.076], [3.51, 1.932, -15.095], [1.535, 4.892, -15.024], [3.44, 8.781, -14.181], [5.509, 5.765, -14.145], [1.242, 2.489, -14.061], [4.284, 3.014, -12.894], [2.52, 5.429, -12.621], [0.261, 8.473, -12.44], [0.113, 4.354, -12.182], [2.872, 1.188, -12.074], [2.803, 7.839, -12.026], [0.142, 1.704, -11.991], [4.434, 7.746, -10.444], [4.612, 1.501, -10.433], [4.931, 4.596, -10.347], [1.559, 1.532, -10.32], [1.313, 4.603, -10.307], [1.715, 7.732, -10.21], [4.616, 6.172, -9.349], [4.611, 3.062, -9.304], [4.616, 9.231, -9.273], [1.511, 6.157, -9.253], [1.57, 3.079, -9.244], [1.528, 0.022, -9.178], [3.09, 6.149, -8.196], [6.13, 6.174, -8.177], [-0.003, 3.069, -8.176], [3.103, 3.087, -8.177], [6.132, 0.004, -8.153], [3.097, 0.012, -8.144], [6.145, 4.623, -7.1], [3.089, 4.624, -7.094], [3.086, 7.686, -7.091], [6.142, 7.698, -7.078], [3.091, 1.555, -7.076], [6.149, 1.544, -7.075], [1.538, 4.622, -6.001], [1.538, 7.693, -5.995], [1.542, 1.544, -5.991], [4.618, 4.621, -5.987], [4.614, 7.693, -5.98], [4.619, 1.547, -5.977], [1.539, 3.084, -4.907], [1.538, 6.157, -4.907], [1.54, -0.0, -4.908], [4.618, 3.085, -4.897], [4.617, 6.156, -4.898], [4.616, 0.001, -4.9], [3.079, 0.0, -3.81], [3.079, 3.079, -3.81], [3.079, 6.157, -3.81], [6.157, 0.0, -3.81], [6.157, 3.079, -3.81], [6.157, 6.157, -3.81], [3.079, 1.539, -2.721], [3.079, 4.618, -2.721], [3.079, 7.696, -2.721], [6.157, 1.539, -2.721], [6.157, 4.618, -2.721], [6.157, 7.696, -2.721], [4.618, 7.696, -1.633], [4.618, 1.539, -1.633], [4.618, 4.618, -1.633], [1.539, 7.696, -1.633], [1.539, 1.539, -1.633], [1.539, 4.618, -1.633], [4.618, 0.0, -0.544], [4.618, 3.079, -0.544], [4.618, 6.157, -0.544], [1.539, 0.0, -0.544], [1.539, 3.079, -0.544], [1.539, 6.157, -0.544], [0.0, 6.157, 0.544], [0.0, 0.0, 0.544], [0.0, 3.079, 0.544], [3.079, 6.157, 0.544], [3.079, 0.0, 0.544], [3.079, 3.079, 0.544], [0.0, 7.696, 1.633], [0.0, 1.539, 1.633], [0.0, 4.618, 1.633], [3.079, 7.696, 1.633], [3.079, 1.539, 1.633], [3.079, 4.618, 1.633], [1.539, 4.618, 2.721], [1.539, 7.696, 2.721], [1.539, 1.539, 2.721], [4.618, 4.618, 2.721], [4.618, 7.696, 2.721], [4.618, 1.539, 2.721], [1.539, 6.157, 3.81], [1.539, 0.0, 3.81], [1.539, 3.079, 3.81], [4.618, 6.157, 3.81], [4.618, 0.0, 3.81], [4.618, 3.079, 3.81], [3.073, 3.069, 4.897], [3.078, 6.154, 4.889], [3.074, 0.005, 4.895], [6.162, 3.079, 4.9], [6.161, 6.147, 4.896], [6.161, 0.007, 4.893], [0.01, 7.7, 5.968], [3.079, 7.701, 5.974], [3.074, 4.606, 5.978], [0.004, 4.605, 6.01], [0.009, 1.547, 6.011], [3.057, 1.534, 6.017], [4.632, 7.699, 7.033], [4.618, 1.546, 7.061], [1.539, 7.696, 7.057], [4.595, 4.612, 7.068], [1.565, 4.611, 7.089], [1.526, 1.526, 7.146], [4.608, 6.159, 8.099], [4.634, 9.212, 8.143], [1.55, 6.16, 8.154], [4.568, 3.104, 8.202], [1.522, 9.193, 8.22], [1.563, 3.086, 8.238], [3.097, 6.449, 9.159], [6.139, 6.09, 9.219], [0.004, 3.372, 9.225], [3.094, 9.104, 9.26], [6.154, 8.906, 9.333], [3.044, 3.02, 9.449], [4.908, 1.492, 9.559], [3.391, 7.708, 10.954], [5.961, 4.725, 10.968], [5.886, 7.341, 11.012], [3.1, 1.276, 11.101], [3.491, 5.084, 11.399], [5.671, 2.314, 11.773], [1.426, 8.833, 11.933], [4.45, 8.49, 13.069], [0.425, 5.571, 13.163], [2.383, 2.463, 13.198], [4.622, 1.655, 14.071], [2.635, 4.8, 14.052], [0.55, 7.917, 14.133], [4.86, 4.081, 14.947], [0.715, 1.03, 15.049], [2.797, 7.14, 14.973], [3.791, 0.994, 16.372], [5.853, 7.16, 16.391], [1.776, 4.09, 16.368], [1.575, 1.714, 17.328], [3.615, 7.855, 17.296], [5.682, 4.773, 17.281], [5.486, 2.403, 18.213], [1.382, 8.56, 18.232], [3.45, 5.475, 18.227], [2.414, 2.398, 19.626], [4.449, 8.56, 19.598], [0.376, 5.476, 19.588], [4.665, 1.706, 20.516], [0.525, 7.862, 20.522], [2.61, 4.774, 20.539], [4.863, 4.09, 21.446], [0.731, 0.99, 21.479], [2.753, 7.162, 21.438], [3.842, 1.043, 22.828], [5.817, 7.154, 22.824], [1.789, 4.054, 22.874]]}, "structure_relaxed_in_r2scan": {"lattice_angstrom": [[6.157, 0.0, 0.0], [0.0, 9.236, 0.0], [0.054, -3.257, 38.756]], "species": ["Ni", "Ni", "Ni", "Sb", "Sb", "Sb", "Sb", "Sb", "Sb", "Ni", "Ni", "Ni", "Ni", "Si", "Si", "Si", "Si", "Si", "Si", "C", "C", "C", "C", "C", "C", "Si", "Si", "Si", "Si", "Si", "Si", "C", "C", "C", "C", "C", "C", "Si", "Si", "Si", "Si", "Si", "Si", "C", "C", "C", "C", "C", "C", "Si", "Si", "Si", "Si", "Si", "Si", "C", "C", "C", "C", "C", "C", "Si", "Si", "Si", "Si", "Si", "Si", "C", "C", "C", "C", "C", "C", "Si", "Si", "Si", "Si", "Si", "Si", "C", "C", "C", "C", "C", "C", "Si", "Si", "Si", "Si", "Si", "Si", "C", "C", "C", "C", "C", "C", "Si", "Si", "Si", "Si", "Si", "Si", "C", "C", "C", "C", "C", "C", "Si", "Si", "Si", "Si", "Si", "Si", "C", "C", "C", "C", "C", "C", "Si", "Si", "Si", "Si", "Si", "Si", "Ni", "Ni", "Ni", "Ni", "Ni", "Sb", "Sb", "Sb", "Sb", "Sb", "Sb", "Ni", "Ni", "Ni", "Sb", "Sb", "Sb", "Sb", "Sb", "Sb", "Ni", "Ni", "Ni", "Sb", "Sb", "Sb", "Sb", "Sb", "Sb", "Ni", "Ni", "Ni", "Sb", "Sb", "Sb", "Sb", "Sb", "Sb"], "cartesian_positions_angstrom": [[5.674, 8.042, -15.074], [3.511, 1.95, -15.057], [1.55, 4.876, -15.076], [3.461, 8.783, -14.162], [5.547, 5.744, -14.142], [1.229, 2.49, -14.045], [4.26, 3.062, -12.843], [2.454, 5.453, -12.662], [0.267, 8.489, -12.447], [0.11, 4.358, -12.168], [2.892, 1.183, -12.097], [2.8, 7.839, -12.018], [0.116, 1.712, -11.975], [4.454, 7.739, -10.464], [4.62, 1.496, -10.417], [4.933, 4.586, -10.332], [1.551, 1.531, -10.329], [1.312, 4.6, -10.303], [1.684, 7.728, -10.221], [4.617, 6.173, -9.344], [4.615, 3.051, -9.286], [4.616, 9.22, -9.272], [1.515, 6.155, -9.252], [1.578, 3.072, -9.246], [1.528, 0.02, -9.188], [3.094, 6.145, -8.202], [6.13, 6.174, -8.183], [0.002, 3.06, -8.181], [3.104, 3.085, -8.178], [6.133, -0.002, -8.159], [3.094, 0.01, -8.154], [6.147, 4.618, -7.098], [3.089, 4.624, -7.088], [3.085, 7.685, -7.089], [6.144, 7.694, -7.072], [3.09, 1.549, -7.071], [6.151, 1.538, -7.069], [1.538, 4.621, -6.004], [1.54, 7.692, -5.997], [1.542, 1.54, -5.993], [4.62, 4.62, -5.991], [4.613, 7.692, -5.984], [4.619, 1.544, -5.981], [1.539, 3.082, -4.904], [1.539, 6.155, -4.902], [1.541, -0.002, -4.902], [4.618, 3.082, -4.894], [4.618, 6.155, -4.895], [4.616, -0.001, -4.896], [3.079, 0.0, -3.81], [3.079, 3.079, -3.81], [3.079, 6.157, -3.81], [6.157, 0.0, -3.81], [6.157, 3.079, -3.81], [6.157, 6.157, -3.81], [3.079, 1.539, -2.721], [3.079, 4.618, -2.721], [3.079, 7.696, -2.721], [6.157, 1.539, -2.721], [6.157, 4.618, -2.721], [6.157, 7.696, -2.721], [4.618, 7.696, -1.633], [4.618, 1.539, -1.633], [4.618, 4.618, -1.633], [1.539, 7.696, -1.633], [1.539, 1.539, -1.633], [1.539, 4.618, -1.633], [4.618, 0.0, -0.544], [4.618, 3.079, -0.544], [4.618, 6.157, -0.544], [1.539, 0.0, -0.544], [1.539, 3.079, -0.544], [1.539, 6.157, -0.544], [0.0, 6.157, 0.544], [0.0, 0.0, 0.544], [0.0, 3.079, 0.544], [3.079, 6.157, 0.544], [3.079, 0.0, 0.544], [3.079, 3.079, 0.544], [0.0, 7.696, 1.633], [0.0, 1.539, 1.633], [0.0, 4.618, 1.633], [3.079, 7.696, 1.633], [3.079, 1.539, 1.633], [3.079, 4.618, 1.633], [1.539, 4.618, 2.721], [1.539, 7.696, 2.721], [1.539, 1.539, 2.721], [4.618, 4.618, 2.721], [4.618, 7.696, 2.721], [4.618, 1.539, 2.721], [1.539, 6.157, 3.81], [1.539, 0.0, 3.81], [1.539, 3.079, 3.81], [4.618, 6.157, 3.81], [4.618, 0.0, 3.81], [4.618, 3.079, 3.81], [3.071, 3.07, 4.905], [3.078, 6.157, 4.898], [3.074, 0.005, 4.904], [6.161, 3.081, 4.908], [6.159, 6.15, 4.903], [6.159, 0.008, 4.901], [0.008, 7.7, 5.97], [3.081, 7.704, 5.981], [3.074, 4.61, 5.98], [0.003, 4.609, 6.01], [0.003, 1.549, 6.01], [3.053, 1.535, 6.018], [4.635, 7.7, 7.051], [4.611, 1.55, 7.069], [1.536, 7.699, 7.066], [4.593, 4.615, 7.081], [1.563, 4.612, 7.096], [1.515, 1.527, 7.156], [4.616, 6.162, 8.108], [4.63, 9.222, 8.144], [1.544, 6.165, 8.156], [4.553, 3.108, 8.21], [1.521, 9.193, 8.218], [1.547, 3.089, 8.23], [3.096, 6.424, 9.176], [6.143, 6.112, 9.239], [-0.006, 3.351, 9.246], [3.093, 9.099, 9.263], [6.155, 8.923, 9.361], [3.018, 3.021, 9.449], [4.901, 1.489, 9.556], [3.449, 7.686, 10.934], [5.921, 4.731, 10.952], [5.915, 7.36, 11.045], [3.039, 1.31, 11.048], [3.448, 5.046, 11.41], [5.672, 2.362, 11.785], [1.52, 8.766, 11.977], [4.478, 8.503, 13.062], [0.438, 5.579, 13.126], [2.396, 2.421, 13.205], [4.655, 1.673, 14.071], [2.631, 4.79, 14.042], [0.58, 7.916, 14.137], [4.874, 4.096, 14.938], [0.729, 1.017, 15.067], [2.842, 7.134, 14.96], [3.809, 0.987, 16.344], [5.878, 7.159, 16.359], [1.787, 4.094, 16.349], [1.597, 1.718, 17.312], [3.633, 7.848, 17.28], [5.682, 4.784, 17.253], [5.493, 2.41, 18.184], [1.388, 8.574, 18.22], [3.449, 5.48, 18.214], [2.408, 2.403, 19.6], [4.446, 8.566, 19.578], [0.376, 5.482, 19.548], [4.667, 1.701, 20.473], [0.53, 7.851, 20.495], [2.611, 4.784, 20.505], [4.871, 4.084, 21.395], [0.73, 0.974, 21.427], [2.768, 7.146, 21.43], [3.871, 1.046, 22.779], [5.825, 7.134, 22.782], [1.807, 4.052, 22.821]]}}, {"contact_face": "(010)", "contact_strains_percent": [-0.1, -5.6], "area_angstrom2": 75.8, "formula": "C80Ni25Sb40Si88", "electron_barrier_eV": 0.32, "hole_barrier_eV": 1.9, "interface_energy_J_per_m2": 1.79, "k_mesh": [4, 2, 1], "largest_force_eV_per_angstrom": 0.059, "relaxation_settled": true, "thickest_mixed_layer_angstrom": 0.0, "contact_atoms": 65, "contact_atoms_over_3.6_angstrom_from_the_semiconductors": 48, "structure_from_the_learned_potential": {"lattice_angstrom": [[-6.157, 0.0, 0.0], [-3.079, -12.314, 0.0], [1.027, -4.127, 40.96]], "species": ["Ni", "Ni", "Ni", "Ni", "Sb", "Sb", "Sb", "Sb", "Sb", "Sb", "Sb", "Sb", "Ni", "Ni", "Ni", "Ni", "Ni", "Si", "Si", "Si", "Si", "Si", "Si", "Si", "Si", "C", "C", "C", "C", "C", "C", "C", "C", "Si", "Si", "Si", "Si", "Si", "Si", "Si", "Si", "C", "C", "C", "C", "C", "C", "C", "C", "Si", "Si", "Si", "Si", "Si", "Si", "Si", "Si", "C", "C", "C", "C", "C", "C", "C", "C", "Si", "Si", "Si", "Si", "Si", "Si", "Si", "Si", "C", "C", "C", "C", "C", "C", "C", "C", "Si", "Si", "Si", "Si", "Si", "Si", "Si", "Si", "C", "C", "C", "C", "C", "C", "C", "C", "Si", "Si", "Si", "Si", "Si", "Si", "Si", "Si", "C", "C", "C", "C", "C", "C", "C", "C", "Si", "Si", "Si", "Si", "Si", "Si", "Si", "Si", "C", "C", "C", "C", "C", "C", "C", "C", "Si", "Si", "Si", "Si", "Si", "Si", "Si", "Si", "C", "C", "C", "C", "C", "C", "C", "C", "Si", "Si", "Si", "Si", "Si", "Si", "Si", "Si", "C", "C", "C", "C", "C", "C", "C", "C", "Si", "Si", "Si", "Si", "Si", "Si", "Si", "Si", "C", "C", "C", "C", "C", "C", "C", "C", "Si", "Si", "Si", "Si", "Si", "Si", "Si", "Si", "Ni", "Ni", "Ni", "Ni", "Sb", "Sb", "Sb", "Sb", "Sb", "Sb", "Sb", "Sb", "Ni", "Ni", "Ni", "Ni", "Sb", "Sb", "Sb", "Sb", "Sb", "Sb", "Sb", "Sb", "Ni", "Ni", "Ni", "Ni", "Sb", "Sb", "Sb", "Sb", "Sb", "Sb", "Sb", "Sb", "Ni", "Ni", "Ni", "Ni", "Sb", "Sb", "Sb", "Sb", "Sb", "Sb", "Sb", "Sb"], "cartesian_positions_angstrom": [[-6.926, -9.495, -17.308], [-5.157, -3.304, -17.292], [-1.359, -0.203, -17.243], [-2.999, -6.293, -17.198], [-4.679, -10.166, -16.411], [-6.975, -7.208, -16.334], [-5.258, -0.936, -16.322], [-2.857, -3.897, -16.275], [-5.878, -4.402, -15.118], [-4.083, -6.825, -14.794], [-2.01, -0.751, -14.668], [-7.821, -9.935, -14.632], [-1.639, -5.836, -14.37], [-4.394, -2.639, -14.271], [-4.262, -9.233, -14.234], [-4.5, -0.077, -14.171], [-1.736, -3.196, -14.18], [-5.934, -9.269, -12.652], [-6.183, -3.013, -12.621], [-6.038, -0.02, -12.572], [-6.446, -6.125, -12.556], [-2.858, -6.118, -12.501], [-3.116, -3.046, -12.494], [-3.218, -9.251, -12.414], [-3.292, -0.01, -12.4], [-6.146, -7.699, -11.54], [-6.153, -4.585, -11.5], [-3.038, -7.678, -11.442], [-6.131, -10.755, -11.445], [-6.184, -1.525, -11.438], [-3.111, -4.599, -11.429], [-3.075, -10.804, -11.415], [-3.091, -1.538, -11.36], [-4.62, -7.675, -10.387], [-7.659, -7.7, -10.368], [-4.646, -4.613, -10.365], [-1.537, -4.594, -10.363], [-7.683, -10.768, -10.34], [-4.614, -10.783, -10.331], [-1.54, -1.53, -10.325], [-4.652, -1.539, -10.318], [-7.681, -6.151, -9.288], [-4.614, -9.217, -9.283], [-4.627, -6.154, -9.282], [-7.683, -9.227, -9.269], [-4.64, -3.087, -9.257], [-1.541, -3.074, -9.254], [-7.7, -12.305, -9.248], [-4.619, -12.309, -9.242], [-3.075, -6.154, -8.189], [-3.074, -9.222, -8.177], [-3.089, -3.081, -8.17], [-6.147, -9.228, -8.17], [-6.156, -6.153, -8.172], [-3.081, 0.002, -8.156], [-6.165, -3.08, -8.156], [-3.08, -12.304, -8.154], [-3.076, -7.687, -7.091], [-3.081, -4.621, -7.088], [-6.154, -7.691, -7.085], [-6.154, -10.767, -7.081], [-3.078, -10.76, -7.082], [-3.083, -1.542, -7.079], [-6.159, -4.621, -7.077], [-6.16, -1.536, -7.075], [-7.695, -7.693, -5.992], [-4.615, -7.692, -5.991], [-7.695, -10.768, -5.989], [-1.542, -4.621, -5.989], [-4.618, -4.62, -5.989], [-4.616, -10.769, -5.987], [-4.62, -1.539, -5.986], [-1.543, -1.539, -5.986], [-7.697, -9.232, -4.902], [-1.54, -6.158, -4.901], [-1.541, -3.08, -4.902], [-4.617, -9.231, -4.902], [-4.617, -6.156, -4.901], [-4.618, -3.079, -4.902], [-4.618, 0.004, -4.903], [-1.54, 0.003, -4.902], [-6.157, -12.314, -3.81], [-6.157, -9.236, -3.81], [-6.157, -6.157, -3.81], [-3.079, -12.314, -3.81], [-3.079, -9.236, -3.81], [-3.079, -6.157, -3.81], [-3.079, -3.079, -3.81], [-6.157, -3.079, -3.81], [-6.157, -10.775, -2.721], [-6.157, -7.696, -2.721], [-6.157, -4.618, -2.721], [-3.079, -10.775, -2.721], [-3.079, -7.696, -2.721], [-3.079, -4.618, -2.721], [-3.079, -1.539, -2.721], [-6.157, -1.539, -2.721], [-1.539, -1.539, -1.633], [-4.618, -10.775, -1.633], [-4.618, -7.696, -1.633], [-4.618, -1.539, -1.633], [-7.696, -10.775, -1.633], [-7.696, -7.696, -1.633], [-1.539, -4.618, -1.633], [-4.618, -4.618, -1.633], [-1.539, 0.0, -0.544], [-4.618, -9.236, -0.544], [-4.618, -6.157, -0.544], [-4.618, 0.0, -0.544], [-7.696, -9.236, -0.544], [-1.539, -6.157, -0.544], [-1.539, -3.079, -0.544], [-4.618, -3.079, -0.544], [-6.157, -3.079, 0.544], [-3.079, -12.314, 0.544], [-3.079, -9.236, 0.544], [-3.079, -3.079, 0.544], [-6.157, -12.314, 0.544], [-6.157, -9.236, 0.544], [-6.157, -6.157, 0.544], [-3.079, -6.157, 0.544], [-6.157, -1.539, 1.633], [-3.079, -10.775, 1.633], [-3.079, -7.696, 1.633], [-3.079, -1.539, 1.633], [-6.157, -10.775, 1.633], [-6.157, -7.696, 1.633], [-6.157, -4.618, 1.633], [-3.079, -4.618, 1.633], [-4.618, -4.618, 2.721], [-4.618, -1.539, 2.721], [-7.696, -10.775, 2.721], [-1.539, -4.618, 2.721], [-1.539, -1.539, 2.721], [-4.618, -10.775, 2.721], [-4.618, -7.696, 2.721], [-7.696, -7.696, 2.721], [-4.618, -3.079, 3.81], [-7.696, -12.314, 3.81], [-7.696, -9.236, 3.81], [-1.539, -3.079, 3.81], [-4.618, -12.314, 3.81], [-4.618, -9.236, 3.81], [-4.618, -6.157, 3.81], [-1.539, -6.157, 3.81], [-3.081, -6.167, 4.895], [-3.078, -3.08, 4.893], [-6.154, -12.314, 4.894], [-6.157, -6.16, 4.897], [-6.157, -3.088, 4.895], [-3.078, -12.305, 4.899], [-3.078, -9.237, 4.902], [-6.156, -9.235, 4.899], [-6.155, -1.542, 5.97], [-3.088, -4.626, 5.978], [-3.072, -1.536, 5.985], [-6.146, -10.779, 5.993], [-6.158, -7.693, 5.995], [-3.084, -7.704, 6.003], [-6.162, -4.63, 6.003], [-3.072, -10.763, 6.016], [-4.627, -1.538, 7.048], [-1.518, -1.535, 7.058], [-1.568, -4.637, 7.067], [-4.606, -4.639, 7.076], [-7.696, -7.696, 7.082], [-4.626, -7.704, 7.09], [-7.667, -10.775, 7.092], [-4.626, -10.77, 7.1], [-1.552, -3.089, 8.133], [-4.615, -3.071, 8.135], [-4.619, -0.022, 8.16], [-4.571, -12.316, 8.174], [-7.64, -9.221, 8.183], [-1.581, -6.157, 8.184], [-4.622, -6.179, 8.193], [-4.659, -9.222, 8.217], [-3.061, -9.423, 9.144], [-6.159, -3.29, 9.152], [-3.054, -0.24, 9.161], [-3.078, -2.845, 9.22], [-6.187, -6.077, 9.28], [-3.098, -6.278, 9.306], [-9.196, -12.186, 9.332], [-6.161, -9.023, 9.425], [-2.723, -10.624, 10.904], [-6.169, -4.547, 10.899], [-2.894, -1.476, 10.946], [-6.368, -7.328, 11.092], [-3.716, -4.507, 11.252], [-6.292, -11.031, 11.302], [-2.603, -8.049, 11.363], [-6.585, -1.83, 11.364], [-7.222, -5.152, 12.985], [-5.078, -8.194, 13.049], [-3.554, -1.886, 13.232], [-2.888, -11.247, 13.222], [-3.326, -4.328, 13.931], [-7.32, -7.414, 14.008], [-5.814, -1.282, 14.054], [-5.1, -10.472, 14.075], [-7.345, -9.767, 14.922], [-3.435, -6.696, 14.859], [-5.642, -3.672, 14.87], [-1.876, -0.511, 14.985], [-6.473, -6.705, 16.28], [-2.593, -3.632, 16.269], [-4.982, -0.567, 16.35], [-4.224, -9.779, 16.337], [-4.215, -7.397, 17.212], [-6.496, -4.333, 17.207], [-2.718, -1.261, 17.256], [-8.12, -10.484, 17.247], [-1.963, -8.101, 18.155], [-4.246, -5.03, 18.135], [-0.47, -1.975, 18.185], [-5.872, -11.196, 18.187], [-5.032, -8.12, 19.522], [-1.174, -5.03, 19.519], [-3.562, -1.97, 19.537], [-2.777, -11.176, 19.56], [-7.266, -7.403, 20.461], [-3.438, -4.348, 20.453], [-5.812, -1.24, 20.477], [-5.04, -10.49, 20.478], [-7.282, -9.763, 21.434], [-3.357, -6.723, 21.37], [-5.692, -3.628, 21.396], [-1.93, -0.566, 21.392], [-6.389, -6.671, 22.756], [-2.614, -3.67, 22.781], [-5.05, -0.508, 22.805], [-4.232, -9.825, 22.794]]}, "structure_relaxed_in_r2scan": {"lattice_angstrom": [[-6.157, 0.0, 0.0], [-3.079, -12.314, 0.0], [1.051, -4.109, 40.883]], "species": ["Ni", "Ni", "Ni", "Ni", "Sb", "Sb", "Sb", "Sb", "Sb", "Sb", "Sb", "Sb", "Ni", "Ni", "Ni", "Ni", "Ni", "Si", "Si", "Si", "Si", "Si", "Si", "Si", "Si", "C", "C", "C", "C", "C", "C", "C", "C", "Si", "Si", "Si", "Si", "Si", "Si", "Si", "Si", "C", "C", "C", "C", "C", "C", "C", "C", "Si", "Si", "Si", "Si", "Si", "Si", "Si", "Si", "C", "C", "C", "C", "C", "C", "C", "C", "Si", "Si", "Si", "Si", "Si", "Si", "Si", "Si", "C", "C", "C", "C", "C", "C", "C", "C", "Si", "Si", "Si", "Si", "Si", "Si", "Si", "Si", "C", "C", "C", "C", "C", "C", "C", "C", "Si", "Si", "Si", "Si", "Si", "Si", "Si", "Si", "C", "C", "C", "C", "C", "C", "C", "C", "Si", "Si", "Si", "Si", "Si", "Si", "Si", "Si", "C", "C", "C", "C", "C", "C", "C", "C", "Si", "Si", "Si", "Si", "Si", "Si", "Si", "Si", "C", "C", "C", "C", "C", "C", "C", "C", "Si", "Si", "Si", "Si", "Si", "Si", "Si", "Si", "C", "C", "C", "C", "C", "C", "C", "C", "Si", "Si", "Si", "Si", "Si", "Si", "Si", "Si", "C", "C", "C", "C", "C", "C", "C", "C", "Si", "Si", "Si", "Si", "Si", "Si", "Si", "Si", "Ni", "Ni", "Ni", "Ni", "Sb", "Sb", "Sb", "Sb", "Sb", "Sb", "Sb", "Sb", "Ni", "Ni", "Ni", "Ni", "Sb", "Sb", "Sb", "Sb", "Sb", "Sb", "Sb", "Sb", "Ni", "Ni", "Ni", "Ni", "Sb", "Sb", "Sb", "Sb", "Sb", "Sb", "Sb", "Sb", "Ni", "Ni", "Ni", "Ni", "Sb", "Sb", "Sb", "Sb", "Sb", "Sb", "Sb", "Sb"], "cartesian_positions_angstrom": [[-6.966, -9.524, -17.294], [-5.181, -3.348, -17.236], [-1.401, -0.228, -17.244], [-3.005, -6.33, -17.231], [-4.709, -10.183, -16.412], [-7.007, -7.251, -16.291], [-5.31, -0.942, -16.282], [-2.864, -3.927, -16.254], [-5.837, -4.486, -15.048], [-4.017, -6.891, -14.843], [-2.055, -0.736, -14.665], [-7.848, -9.968, -14.638], [-1.633, -5.848, -14.354], [-4.44, -2.638, -14.281], [-4.273, -9.277, -14.222], [-4.509, -0.096, -14.156], [-1.707, -3.195, -14.18], [-5.961, -9.273, -12.672], [-6.192, -3.01, -12.607], [-6.047, -0.024, -12.579], [-6.457, -6.12, -12.531], [-2.865, -6.122, -12.5], [-3.106, -3.048, -12.51], [-3.187, -9.252, -12.428], [-3.262, -0.017, -12.407], [-6.144, -7.707, -11.542], [-6.158, -4.582, -11.486], [-3.04, -7.682, -11.446], [-6.126, -10.755, -11.453], [-6.183, -1.522, -11.434], [-3.119, -4.597, -11.438], [-3.064, -10.804, -11.424], [-3.085, -1.546, -11.371], [-4.622, -7.679, -10.393], [-7.661, -7.705, -10.374], [-4.648, -4.616, -10.366], [-1.544, -4.592, -10.367], [-7.678, -10.77, -10.346], [-4.607, -10.785, -10.342], [-1.539, -1.532, -10.325], [-4.646, -1.544, -10.327], [-7.683, -6.153, -9.29], [-4.612, -9.222, -9.285], [-4.627, -6.158, -9.282], [-7.68, -9.23, -9.268], [-4.636, -3.087, -9.255], [-1.543, -3.076, -9.25], [-7.694, -12.308, -9.252], [-4.616, -12.308, -9.242], [-3.076, -6.157, -8.192], [-3.074, -9.225, -8.181], [-3.088, -3.081, -8.17], [-6.144, -9.231, -8.174], [-6.157, -6.155, -8.178], [-3.079, 0.001, -8.16], [-6.164, -3.082, -8.16], [-3.076, -12.306, -8.16], [-3.075, -7.69, -7.092], [-3.08, -4.623, -7.089], [-6.155, -7.693, -7.087], [-6.153, -10.769, -7.082], [-3.077, -10.763, -7.083], [-3.081, -1.541, -7.079], [-6.158, -4.622, -7.08], [-6.158, -1.537, -7.078], [-7.695, -7.694, -5.994], [-4.615, -7.693, -5.994], [-7.694, -10.768, -5.991], [-1.542, -4.621, -5.992], [-4.618, -4.621, -5.991], [-4.616, -10.77, -5.99], [-4.619, -1.539, -5.987], [-1.541, -1.539, -5.988], [-7.696, -9.232, -4.902], [-1.54, -6.158, -4.902], [-1.54, -3.08, -4.902], [-4.617, -9.232, -4.902], [-4.617, -6.158, -4.902], [-4.618, -3.08, -4.902], [-4.618, 0.003, -4.902], [-1.539, 0.002, -4.902], [-6.157, -12.314, -3.81], [-6.157, -9.236, -3.81], [-6.157, -6.157, -3.81], [-3.079, -12.314, -3.81], [-3.079, -9.236, -3.81], [-3.079, -6.157, -3.81], [-3.079, -3.079, -3.81], [-6.157, -3.079, -3.81], [-6.157, -10.775, -2.721], [-6.157, -7.696, -2.721], [-6.157, -4.618, -2.721], [-3.079, -10.775, -2.721], [-3.079, -7.696, -2.721], [-3.079, -4.618, -2.721], [-3.079, -1.539, -2.721], [-6.157, -1.539, -2.721], [-1.539, -1.539, -1.633], [-4.618, -10.775, -1.633], [-4.618, -7.696, -1.633], [-4.618, -1.539, -1.633], [-7.696, -10.775, -1.633], [-7.696, -7.696, -1.633], [-1.539, -4.618, -1.633], [-4.618, -4.618, -1.633], [-1.539, 0.0, -0.544], [-4.618, -9.236, -0.544], [-4.618, -6.157, -0.544], [-4.618, 0.0, -0.544], [-7.696, -9.236, -0.544], [-1.539, -6.157, -0.544], [-1.539, -3.079, -0.544], [-4.618, -3.079, -0.544], [-6.157, -3.079, 0.544], [-3.079, -12.314, 0.544], [-3.079, -9.236, 0.544], [-3.079, -3.079, 0.544], [-6.157, -12.314, 0.544], [-6.157, -9.236, 0.544], [-6.157, -6.157, 0.544], [-3.079, -6.157, 0.544], [-6.157, -1.539, 1.633], [-3.079, -10.775, 1.633], [-3.079, -7.696, 1.633], [-3.079, -1.539, 1.633], [-6.157, -10.775, 1.633], [-6.157, -7.696, 1.633], [-6.157, -4.618, 1.633], [-3.079, -4.618, 1.633], [-4.618, -4.618, 2.721], [-4.618, -1.539, 2.721], [-7.696, -10.775, 2.721], [-1.539, -4.618, 2.721], [-1.539, -1.539, 2.721], [-4.618, -10.775, 2.721], [-4.618, -7.696, 2.721], [-7.696, -7.696, 2.721], [-4.618, -3.079, 3.81], [-7.696, -12.314, 3.81], [-7.696, -9.236, 3.81], [-1.539, -3.079, 3.81], [-4.618, -12.314, 3.81], [-4.618, -9.236, 3.81], [-4.618, -6.157, 3.81], [-1.539, -6.157, 3.81], [-3.081, -6.161, 4.9], [-3.078, -3.07, 4.9], [-6.154, -12.308, 4.906], [-6.158, -6.149, 4.898], [-6.157, -3.083, 4.902], [-3.077, -12.299, 4.91], [-3.078, -9.234, 4.904], [-6.158, -9.237, 4.898], [-6.148, -1.538, 5.98], [-3.087, -4.614, 5.981], [-3.068, -1.529, 5.998], [-6.148, -10.77, 6.008], [-6.165, -7.69, 5.965], [-3.087, -7.702, 5.997], [-6.164, -4.618, 6.012], [-3.07, -10.752, 6.022], [-4.622, -1.534, 7.072], [-1.51, -1.531, 7.077], [-1.576, -4.621, 7.089], [-4.6, -4.624, 7.093], [-7.684, -7.688, 7.067], [-4.65, -7.696, 7.068], [-7.674, -10.748, 7.118], [-4.618, -10.75, 7.119], [-1.554, -3.071, 8.169], [-4.59, -3.058, 8.173], [-4.614, -0.003, 8.177], [-4.549, -12.304, 8.182], [-7.637, -9.192, 8.196], [-1.584, -6.162, 8.166], [-4.648, -6.178, 8.159], [-4.669, -9.202, 8.214], [-3.071, -9.076, 9.201], [-6.149, -3.288, 9.16], [-3.039, -0.204, 9.15], [-3.067, -2.876, 9.332], [-6.203, -6.054, 9.242], [-3.118, -6.512, 9.241], [-9.189, -12.17, 9.364], [-6.16, -8.999, 9.426], [-2.665, -10.546, 10.858], [-6.165, -4.561, 10.886], [-2.857, -1.333, 10.944], [-6.346, -7.237, 11.11], [-3.701, -4.773, 11.18], [-6.248, -11.062, 11.365], [-2.341, -8.262, 11.755], [-6.619, -1.973, 11.448], [-7.229, -5.148, 12.953], [-5.016, -8.207, 12.991], [-3.535, -2.004, 13.146], [-2.864, -11.333, 13.152], [-3.329, -4.423, 13.885], [-7.329, -7.497, 13.932], [-5.808, -1.379, 13.987], [-5.108, -10.541, 13.97], [-7.34, -9.847, 14.888], [-3.436, -6.76, 14.847], [-5.637, -3.757, 14.858], [-1.899, -0.584, 14.926], [-6.477, -6.764, 16.222], [-2.612, -3.696, 16.206], [-4.991, -0.625, 16.263], [-4.231, -9.843, 16.257], [-4.233, -7.454, 17.175], [-6.518, -4.382, 17.17], [-2.725, -1.32, 17.196], [-8.134, -10.544, 17.202], [-1.97, -8.141, 18.118], [-4.259, -5.085, 18.095], [-0.467, -2.014, 18.131], [-5.873, -11.244, 18.146], [-5.044, -8.156, 19.478], [-1.202, -5.059, 19.47], [-3.576, -2.007, 19.465], [-2.773, -11.199, 19.511], [-7.282, -7.427, 20.412], [-3.472, -4.386, 20.404], [-5.83, -1.274, 20.414], [-5.04, -10.519, 20.427], [-7.274, -9.786, 21.38], [-3.381, -6.754, 21.342], [-5.726, -3.646, 21.34], [-1.954, -0.601, 21.333], [-6.395, -6.695, 22.7], [-2.642, -3.689, 22.722], [-5.05, -0.517, 22.724], [-4.239, -9.848, 22.753]]}}], "notes_on_the_results": {"notes": ["the search could add or remove atoms at the chemical potentials given, as if from a reservoir, and the interface energy includes what that gained; had the two crystals been their only source, with pure elements left over, the same cells would give 2.18 J/m², or less if those elements reacted in turn"]}, "run_times": ["structure search with the learned potential PET-MAD, 3 runs (113 to 233 atoms): 474 to 1,150 s each on 16 vCPUs (AMD EPYC, Intel Xeon).", "r²SCAN relaxation in our DFT code, 3 runs (113 to 233 atoms): 79 to 322 s each on 16 vCPUs (Intel Xeon).", "r²SCAN single point in our DFT code (113 atoms): 773 s on 16 vCPUs (Intel Xeon).", "r²SCAN single point in our DFT code, 2 runs (165 to 233 atoms): 376 to 447 s each on 16 vCPUs (Intel Xeon)."]}